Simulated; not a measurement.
{"formula": "Y2VPt9", "space_group": "P4/mmm", "property": "magnetic moments under pressure", "method": {"name": "r²SCAN, from cells of slightly less and more volume with the shape and atoms relaxed, at 0 K", "program": "dft", "known_error": "In our tests of r²SCAN on three strongly magnetic metals, the net moment's fall with pressure was within 12% of the measured one in two of them, but three times too small in YFe₂, and in 29 crystals whose d ln m/d ln V was 1 or more, another meta-GGA found no magnetic order in half, and typically differed by a factor of two in the rest."}, "notes": ["The values leave out spin–orbit coupling.", "The remaining notes are on the crystal's structure and ground state.", "r²SCAN can give a metal moments that are too large, or that the real one lacks, and can choose the wrong order."], "values": {"log_moment_slope_with_log_volume": 2.45, "hydrostatic_bulk_modulus_GPa": 203}, "structure": {"cell": {"a": 4.026, "c": 12.123}, "sites": [["Y", "2g", 0, 0, 0.3295], ["V", "1a", 0, 0, 0], ["Pt", "1c", 0.5, 0.5, 0], ["Pt", "2e", 0, 0.5, 0.5], ["Pt", "2h", 0.5, 0.5, 0.3261], ["Pt", "4i", 0, 0.5, 0.1519]], "relaxed_in": "r²SCAN", "starting_structure": "a calculated one from the Alexandria database"}, "ground_state": {"method": "r²SCAN", "program": "dft", "energy_above_hull_meV_per_atom": 12, "magnetic_order": "antiferromagnetic"}, "notes_on_the_results": {"notes": ["With 2% less and more volume (steps of 0.02 in ln V), and the shape and atoms relaxed, in the same magnetic order, the pressure changes by +4.28 and −3.85 GPa, which is a bulk modulus of 203 GPa. Each 1% of volume changes a by 0.33% and c by 0.34%.", "The integral of the spin density's size, which is 0.16 μB per atom, changes by −4.99% when squeezed and by +4.82% when stretched, so d ln m/d ln V is 2.45."]}, "run_times": {"this_property": ["r²SCAN relaxation in a fixed cell, 5 runs (24 atoms, 242 k-points, spin-polarised): from 47 s (2 steps) to 4.2 min (3 steps) on 16 vCPUs, summing to 11 min."]}}